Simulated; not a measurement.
{"series": "A free film of monoclinic (P2₁/c) HfO2 with (-111) faces, 6 layers of cations thick, at its crystal's own lattice, bare, doped with 1 × (1 Si for Hf) in the cell", "what_changes": "the cell, in which a larger one dilutes the dopants", "about": "These values are gathered from the members' own records, and the series may have further members that aren't given here. A pair of members is compared in the methods that have both. The methods disagree on it if two put it in opposite orders, each by more than any stated margin, and it's otherwise too close to tell if one is within that margin. Signs are counted likewise. A percentage is null where the mean size is within the margin. Agreement between methods doesn't show that they're right.", "quantities": [{"quantity": "the segregation energy from the middle to the top layer, in eV for each atom of the first-named dopant", "methods_and_checks": ["Single points, in VASP unless another code is named, on r²SCAN+rVV10 structures that the learned potential PET-MAD searched, at 0 K with static nuclei. One-shot HSE06 is HSE06's energy and levels on r²SCAN+rVV10's orbitals, without self-consistency. Each member is in the lowest form that was found to keep its phase and its dopants' depth, and their sites in those needn't be alike. r²SCAN+rVV10's segregation energies, against 4 estimated from annealed surfaces (Y in ZrO2 and Al2O3, Ca in MgO and Mg in Al2O3): 143% off on average (our mark is 50%), and 3 are too large in size; 4 of 4 have the right sign. This missed our marks. Their trends across dopants, and the solution energies, are unchecked. A search with twice the effort, from another seed, found a lower form, by over 0.05 eV a cell, in 3 of 35 of the dopants' depths that keep their phase. The largest gain was 1.05 eV a cell, or 70% of their mean solution energy."], "members": [{"member": "1×1", "r²SCAN+rVV10": -1.114, "r²SCAN": -1.147, "PBEsol": -0.885, "LDA": -0.819, "one-shot HSE06": -1.224}, {"member": "2×1", "r²SCAN+rVV10": -1.294, "r²SCAN": -1.262, "PBEsol": -1.185, "LDA": -1.234, "one-shot HSE06": -1.345}], "agreement": {"margin": 0.03, "all methods": {"on_each_member's_sign": {"agree": 2, "disagree": 0}, "on_each_pair's_order": {"agree": 1, "disagree": 0}}, "r²SCAN against r²SCAN+rVV10": {"on_each_member's_sign": {"agree": 2, "disagree": 0}, "on_each_pair's_order": {"agree": 1, "disagree": 0}, "mean_difference": -0.0005, "mean_absolute_difference_as_percent_of_the_mean_size": 2.7, "mean_absolute_difference_in_changes_between_members_as_percent_of_their_mean_size": 36.1}, "PBEsol against r²SCAN+rVV10": {"on_each_member's_sign": {"agree": 2, "disagree": 0}, "on_each_pair's_order": {"agree": 1, "disagree": 0}, "mean_difference": 0.169, "mean_absolute_difference_as_percent_of_the_mean_size": 14.0, "mean_absolute_difference_in_changes_between_members_as_percent_of_their_mean_size": 66.7}, "LDA against r²SCAN+rVV10": {"on_each_member's_sign": {"agree": 2, "disagree": 0}, "on_each_pair's_order": {"agree": 1, "disagree": 0}, "mean_difference": 0.178, "mean_absolute_difference_as_percent_of_the_mean_size": 14.7, "mean_absolute_difference_in_changes_between_members_as_percent_of_their_mean_size": 130.6}, "one-shot HSE06 against r²SCAN+rVV10": {"on_each_member's_sign": {"agree": 2, "disagree": 0}, "on_each_pair's_order": {"agree": 1, "disagree": 0}, "mean_difference": -0.0805, "mean_absolute_difference_as_percent_of_the_mean_size": 6.7, "mean_absolute_difference_in_changes_between_members_as_percent_of_their_mean_size": 32.8}}}, {"quantity": "the segregation energy from the middle to the second layer, in eV for each atom of the first-named dopant", "methods_and_checks": ["Single points, in VASP unless another code is named, on r²SCAN+rVV10 structures that the learned potential PET-MAD searched, at 0 K with static nuclei. One-shot HSE06 is HSE06's energy and levels on r²SCAN+rVV10's orbitals, without self-consistency. Each member is in the lowest form that was found to keep its phase and its dopants' depth, and their sites in those needn't be alike. r²SCAN+rVV10's segregation energies, against 4 estimated from annealed surfaces (Y in ZrO2 and Al2O3, Ca in MgO and Mg in Al2O3): 143% off on average (our mark is 50%), and 3 are too large in size; 4 of 4 have the right sign. This missed our marks. Their trends across dopants, and the solution energies, are unchecked. A search with twice the effort, from another seed, found a lower form, by over 0.05 eV a cell, in 3 of 35 of the dopants' depths that keep their phase. The largest gain was 1.05 eV a cell, or 70% of their mean solution energy."], "members": [{"member": "1×1", "r²SCAN+rVV10": -0.103, "r²SCAN": -0.095, "PBEsol": -0.051, "LDA": -0.079, "one-shot HSE06": -0.077}, {"member": "2×1", "r²SCAN+rVV10": -0.155, "r²SCAN": -0.068, "PBEsol": -0.206, "LDA": -0.323, "one-shot HSE06": -0.022}], "agreement": {"margin": 0.03, "all methods": {"on_each_member's_sign": {"agree": 1, "disagree": 0, "too_close_to_tell": 1}, "on_each_pair's_order": {"agree": 0, "disagree": 1}}, "r²SCAN against r²SCAN+rVV10": {"on_each_member's_sign": {"agree": 2, "disagree": 0}, "on_each_pair's_order": {"agree": 0, "disagree": 0, "too_close_to_tell": 1}, "mean_difference": 0.0475, "mean_absolute_difference_as_percent_of_the_mean_size": 36.8, "mean_absolute_difference_in_changes_between_members_as_percent_of_their_mean_size": 151.9}, "PBEsol against r²SCAN+rVV10": {"on_each_member's_sign": {"agree": 2, "disagree": 0}, "on_each_pair's_order": {"agree": 1, "disagree": 0}, "mean_difference": 0.0005, "mean_absolute_difference_as_percent_of_the_mean_size": 39.9, "mean_absolute_difference_in_changes_between_members_as_percent_of_their_mean_size": 198.1}, "LDA against r²SCAN+rVV10": {"on_each_member's_sign": {"agree": 2, "disagree": 0}, "on_each_pair's_order": {"agree": 1, "disagree": 0}, "mean_difference": -0.072, "mean_absolute_difference_as_percent_of_the_mean_size": 74.4, "mean_absolute_difference_in_changes_between_members_as_percent_of_their_mean_size": 369.2}, "one-shot HSE06 against r²SCAN+rVV10": {"on_each_member's_sign": {"agree": 1, "disagree": 0, "too_close_to_tell": 1}, "on_each_pair's_order": {"agree": 0, "disagree": 1}, "mean_difference": 0.0795, "mean_absolute_difference_as_percent_of_the_mean_size": 61.6, "mean_absolute_difference_in_changes_between_members_as_percent_of_their_mean_size": 205.8}}}, {"quantity": "the segregation energy from the second to the top layer, in eV for each atom of the first-named dopant", "methods_and_checks": ["Single points, in VASP unless another code is named, on r²SCAN+rVV10 structures that the learned potential PET-MAD searched, at 0 K with static nuclei. One-shot HSE06 is HSE06's energy and levels on r²SCAN+rVV10's orbitals, without self-consistency. Each member is in the lowest form that was found to keep its phase and its dopants' depth, and their sites in those needn't be alike. r²SCAN+rVV10's segregation energies, against 4 estimated from annealed surfaces (Y in ZrO2 and Al2O3, Ca in MgO and Mg in Al2O3): 143% off on average (our mark is 50%), and 3 are too large in size; 4 of 4 have the right sign. This missed our marks. Their trends across dopants, and the solution energies, are unchecked. A search with twice the effort, from another seed, found a lower form, by over 0.05 eV a cell, in 3 of 35 of the dopants' depths that keep their phase. The largest gain was 1.05 eV a cell, or 70% of their mean solution energy."], "members": [{"member": "1×1", "r²SCAN+rVV10": -1.011, "r²SCAN": -1.052, "PBEsol": -0.834, "LDA": -0.74, "one-shot HSE06": -1.147}, {"member": "2×1", "r²SCAN+rVV10": -1.139, "r²SCAN": -1.194, "PBEsol": -0.979, "LDA": -0.911, "one-shot HSE06": -1.323}], "agreement": {"margin": 0.03, "all methods": {"on_each_member's_sign": {"agree": 2, "disagree": 0}, "on_each_pair's_order": {"agree": 1, "disagree": 0}}, "r²SCAN against r²SCAN+rVV10": {"on_each_member's_sign": {"agree": 2, "disagree": 0}, "on_each_pair's_order": {"agree": 1, "disagree": 0}, "mean_difference": -0.048, "mean_absolute_difference_as_percent_of_the_mean_size": 4.5, "mean_absolute_difference_in_changes_between_members_as_percent_of_their_mean_size": 10.9}, "PBEsol against r²SCAN+rVV10": {"on_each_member's_sign": {"agree": 2, "disagree": 0}, "on_each_pair's_order": {"agree": 1, "disagree": 0}, "mean_difference": 0.168, "mean_absolute_difference_as_percent_of_the_mean_size": 15.7, "mean_absolute_difference_in_changes_between_members_as_percent_of_their_mean_size": 13.3}, "LDA against r²SCAN+rVV10": {"on_each_member's_sign": {"agree": 2, "disagree": 0}, "on_each_pair's_order": {"agree": 1, "disagree": 0}, "mean_difference": 0.249, "mean_absolute_difference_as_percent_of_the_mean_size": 23.2, "mean_absolute_difference_in_changes_between_members_as_percent_of_their_mean_size": 33.6}, "one-shot HSE06 against r²SCAN+rVV10": {"on_each_member's_sign": {"agree": 2, "disagree": 0}, "on_each_pair's_order": {"agree": 1, "disagree": 0}, "mean_difference": -0.16, "mean_absolute_difference_as_percent_of_the_mean_size": 14.9, "mean_absolute_difference_in_changes_between_members_as_percent_of_their_mean_size": 37.5}}}, {"quantity": "the solution energy in the middle, against the dopants' and the host's own compounds, in eV for each atom of the first-named dopant", "methods_and_checks": ["Single points, in VASP unless another code is named, on r²SCAN+rVV10 structures that the learned potential PET-MAD searched, at 0 K with static nuclei. One-shot HSE06 is HSE06's energy and levels on r²SCAN+rVV10's orbitals, without self-consistency. Each member is in the lowest form that was found to keep its phase and its dopants' depth, and their sites in those needn't be alike. r²SCAN+rVV10's segregation energies, against 4 estimated from annealed surfaces (Y in ZrO2 and Al2O3, Ca in MgO and Mg in Al2O3): 143% off on average (our mark is 50%), and 3 are too large in size; 4 of 4 have the right sign. This missed our marks. Their trends across dopants, and the solution energies, are unchecked. A search with twice the effort, from another seed, found a lower form, by over 0.05 eV a cell, in 3 of 35 of the dopants' depths that keep their phase. The largest gain was 1.05 eV a cell, or 70% of their mean solution energy."], "members": [{"member": "1×1", "r²SCAN+rVV10": 2.142, "r²SCAN": 2.258, "PBEsol": 1.895, "LDA": 1.755, "one-shot HSE06": 2.338}, {"member": "2×1", "r²SCAN+rVV10": 2.314, "r²SCAN": 2.35, "PBEsol": 2.164, "LDA": 2.119, "one-shot HSE06": 2.408}], "agreement": {"margin": 0.03, "all methods": {"on_each_member's_sign": {"agree": 2, "disagree": 0}, "on_each_pair's_order": {"agree": 1, "disagree": 0}}, "r²SCAN against r²SCAN+rVV10": {"on_each_member's_sign": {"agree": 2, "disagree": 0}, "on_each_pair's_order": {"agree": 1, "disagree": 0}, "mean_difference": 0.076, "mean_absolute_difference_as_percent_of_the_mean_size": 3.4, "mean_absolute_difference_in_changes_between_members_as_percent_of_their_mean_size": 46.5}, "PBEsol against r²SCAN+rVV10": {"on_each_member's_sign": {"agree": 2, "disagree": 0}, "on_each_pair's_order": {"agree": 1, "disagree": 0}, "mean_difference": -0.198, "mean_absolute_difference_as_percent_of_the_mean_size": 8.9, "mean_absolute_difference_in_changes_between_members_as_percent_of_their_mean_size": 56.4}, "LDA against r²SCAN+rVV10": {"on_each_member's_sign": {"agree": 2, "disagree": 0}, "on_each_pair's_order": {"agree": 1, "disagree": 0}, "mean_difference": -0.291, "mean_absolute_difference_as_percent_of_the_mean_size": 13.1, "mean_absolute_difference_in_changes_between_members_as_percent_of_their_mean_size": 111.6}, "one-shot HSE06 against r²SCAN+rVV10": {"on_each_member's_sign": {"agree": 2, "disagree": 0}, "on_each_pair's_order": {"agree": 1, "disagree": 0}, "mean_difference": 0.145, "mean_absolute_difference_as_percent_of_the_mean_size": 6.5, "mean_absolute_difference_in_changes_between_members_as_percent_of_their_mean_size": 59.3}}}, {"quantity": "the solution energy in the top layer, against the dopants' and the host's own compounds, in eV for each atom of the first-named dopant", "methods_and_checks": ["Single points, in VASP unless another code is named, on r²SCAN+rVV10 structures that the learned potential PET-MAD searched, at 0 K with static nuclei. One-shot HSE06 is HSE06's energy and levels on r²SCAN+rVV10's orbitals, without self-consistency. Each member is in the lowest form that was found to keep its phase and its dopants' depth, and their sites in those needn't be alike. r²SCAN+rVV10's segregation energies, against 4 estimated from annealed surfaces (Y in ZrO2 and Al2O3, Ca in MgO and Mg in Al2O3): 143% off on average (our mark is 50%), and 3 are too large in size; 4 of 4 have the right sign. This missed our marks. Their trends across dopants, and the solution energies, are unchecked. A search with twice the effort, from another seed, found a lower form, by over 0.05 eV a cell, in 3 of 35 of the dopants' depths that keep their phase. The largest gain was 1.05 eV a cell, or 70% of their mean solution energy."], "members": [{"member": "1×1", "r²SCAN+rVV10": 1.028, "r²SCAN": 1.111, "PBEsol": 1.01, "LDA": 0.935, "one-shot HSE06": 1.114}, {"member": "2×1", "r²SCAN+rVV10": 1.02, "r²SCAN": 1.088, "PBEsol": 0.979, "LDA": 0.884, "one-shot HSE06": 1.063}], "agreement": {"margin": 0.03, "all methods": {"on_each_member's_sign": {"agree": 2, "disagree": 0}, "on_each_pair's_order": {"agree": 0, "disagree": 0, "too_close_to_tell": 1}}, "r²SCAN against r²SCAN+rVV10": {"on_each_member's_sign": {"agree": 2, "disagree": 0}, "on_each_pair's_order": {"agree": 0, "disagree": 0, "too_close_to_tell": 1}, "mean_difference": 0.0755, "mean_absolute_difference_as_percent_of_the_mean_size": 7.4, "mean_absolute_difference_in_changes_between_members_as_percent_of_their_mean_size": null}, "PBEsol against r²SCAN+rVV10": {"on_each_member's_sign": {"agree": 2, "disagree": 0}, "on_each_pair's_order": {"agree": 0, "disagree": 0, "too_close_to_tell": 1}, "mean_difference": -0.0295, "mean_absolute_difference_as_percent_of_the_mean_size": 2.9, "mean_absolute_difference_in_changes_between_members_as_percent_of_their_mean_size": null}, "LDA against r²SCAN+rVV10": {"on_each_member's_sign": {"agree": 2, "disagree": 0}, "on_each_pair's_order": {"agree": 0, "disagree": 0, "too_close_to_tell": 1}, "mean_difference": -0.114, "mean_absolute_difference_as_percent_of_the_mean_size": 11.2, "mean_absolute_difference_in_changes_between_members_as_percent_of_their_mean_size": null}, "one-shot HSE06 against r²SCAN+rVV10": {"on_each_member's_sign": {"agree": 2, "disagree": 0}, "on_each_pair's_order": {"agree": 0, "disagree": 0, "too_close_to_tell": 1}, "mean_difference": 0.0645, "mean_absolute_difference_as_percent_of_the_mean_size": 6.3, "mean_absolute_difference_in_changes_between_members_as_percent_of_their_mean_size": null}}}, {"quantity": "the change in the top's vacuum level over the bottom's, with the dopants in the top layer, in eV", "methods_and_checks": ["Single points, in VASP unless another code is named, on r²SCAN+rVV10 structures that the learned potential PET-MAD searched, at 0 K with static nuclei. One-shot HSE06 is HSE06's energy and levels on r²SCAN+rVV10's orbitals, without self-consistency. Each member is in the lowest form that was found to keep its phase and its dopants' depth, and their sites in those needn't be alike. It hasn't been checked against measurements. A search with twice the effort, from another seed, found a lower form, by over 0.05 eV a cell, in 3 of 35 of the dopants' depths that keep their phase. The largest gain was 1.05 eV a cell, or 70% of their mean solution energy. A doped film often has several nearly tied forms, and which is lowest can change the vacuum's step by 1 eV, or as much as its whole size."], "members": [{"member": "1×1", "r²SCAN+rVV10": 0.76, "r²SCAN": 0.77, "PBEsol": 0.71, "LDA": 0.7}, {"member": "2×1", "r²SCAN+rVV10": 0.44, "r²SCAN": 0.45, "PBEsol": 0.42, "LDA": 0.41}], "agreement": {"margin": 0.05, "all methods": {"on_each_member's_sign": {"agree": 2, "disagree": 0}, "on_each_pair's_order": {"agree": 1, "disagree": 0}}, "r²SCAN against r²SCAN+rVV10": {"on_each_member's_sign": {"agree": 2, "disagree": 0}, "on_each_pair's_order": {"agree": 1, "disagree": 0}, "mean_difference": 0.01, "mean_absolute_difference_as_percent_of_the_mean_size": 1.7, "mean_absolute_difference_in_changes_between_members_as_percent_of_their_mean_size": 0.0}, "PBEsol against r²SCAN+rVV10": {"on_each_member's_sign": {"agree": 2, "disagree": 0}, "on_each_pair's_order": {"agree": 1, "disagree": 0}, "mean_difference": -0.035, "mean_absolute_difference_as_percent_of_the_mean_size": 5.8, "mean_absolute_difference_in_changes_between_members_as_percent_of_their_mean_size": 9.4}, "LDA against r²SCAN+rVV10": {"on_each_member's_sign": {"agree": 2, "disagree": 0}, "on_each_pair's_order": {"agree": 1, "disagree": 0}, "mean_difference": -0.045, "mean_absolute_difference_as_percent_of_the_mean_size": 7.5, "mean_absolute_difference_in_changes_between_members_as_percent_of_their_mean_size": 9.4}}}]}